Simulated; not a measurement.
{"formula": "YNi2Al2", "space_group": "I4/mmm", "property": "orbital make-up of the electronic states", "method": {"name": "r²SCAN, with Löwdin's projections of the states", "program": "our DFT code", "known_error": "In our tests on 61 crystals, our DFT code and VASP agreed within 0.05 eV on a centre and 1 point on a share nine times in ten, but another choice of orbitals often changes a share by 10 to 60% of itself, and typically moves a centre by 0.1 eV, or by 0.3 for an early metal's d and 0.7 for a metal's p."}, "notes": ["Our DFT code projects the states on free atoms' orbitals, made orthogonal by Löwdin's method, and our own script averages over energy, so counts and shares are approximate.", "A shell's centre is the mean energy of the middle 80% of its filled states, over all its element's atoms, and its marks are the means around their 10% and 90% points. Its count includes its share of the bonds, so a formally empty shell has one too.", "Energies are from the Fermi level, and states are counted down to −12 eV, or −17 for Y 4d and Al 3p. A shell may have gaps between its marks, so its centre is a mean and needn't be a level. Weight in a distant band can pull a mark far out, and the centre too.", "Densities of states are of both spins, and are converged to about 5%, except beside narrow peaks and in dips. Those at the Fermi level are averaged over about 0.1 eV, so beside a steep edge they take in its tail.", "The rest of the states lies in shells that aren't named, such as most elements' outer s, or in no orbital, as between the atoms. Most metals' empty p shells aren't projected on, so their neighbours' counts and shares take in part of that weight.", "The d shell of Y is wide enough to take in part of the neighbours' states, so its weight in the filled states and at the Fermi level can be too high."], "values": {"filled_shells": {"Y 4d": {"electrons_per_atom": 2.1, "centre_eV": -2.41, "lower_mark_eV": -5.5, "upper_mark_eV": -0.3}, "Ni 3d": {"electrons_per_atom": 8.9, "centre_eV": -2.11, "lower_mark_eV": -3.1, "upper_mark_eV": -1.0}, "Al 3p": {"electrons_per_atom": 2.3, "centre_eV": -3.35, "lower_mark_eV": -6.9, "upper_mark_eV": -0.5}}, "states_at_the_fermi_level_per_eV_per_atom": 0.65, "mean_states_per_eV_per_atom_in_ranges_from_the_fermi_level": {"−1.5 to 0 eV": 0.68, "−0.3 to 0 eV": 0.63, "0 to 0.3 eV": 0.64, "0 to 1.5 eV": 0.51}, "shares_at_the_fermi_level_percent": {"Ni 3d": 34, "Al 3p": 30, "Y 4d": 24, "the rest": 13}, "states_at_the_fermi_level_per_eV_per_atom_of_its_element": {"Y 4d": 0.76, "Ni 3d": 0.55, "Al 3p": 0.48}}, "structure": {"cell": {"a": 3.978, "c": 10.195}, "sites": [["Y", "2a", 0, 0, 0], ["Ni", "4e", 0, 0, 0.3856], ["Al", "4d", 0, 0.5, 0.25]], "relaxed_in": "r²SCAN", "starting_structure": "a calculated one from the Open Quantum Materials Database"}, "ground_state": {"method": "r²SCAN", "program": "our DFT code", "energy_above_hull_meV_per_atom": 46, "magnetic_order": "none"}, "notes_on_the_results": {"notes": ["Within 1.5 eV of the Fermi level the density of states, per eV and atom and averaged over about 0.1 eV, is highest (0.99) at the lower end of that range. Within 1.5 eV of the Fermi level it is lowest (0.38) at the upper end of that range."]}, "run_times": {"this_property": ["Our DFT code, r²SCAN single point with density of states (5 atoms, 10×10×10 k-mesh, 18×18×18 k-mesh for the density of states): 26 s on 4 vCPUs (AMD EPYC)."]}}